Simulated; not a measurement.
{"material": "amorphous SiO₂/largely crystalline HfO₂ with an oxide layer of 50% Ba and 50% Th", "family": "dipole layers between amorphous silica and largely crystalline hafnia", "design": {"dopant": "Ba", "codopant": "Th", "share": 50}, "added_cations_1e14_per_cm2": {"Ba": 3.63, "Th": 3.63}, "method": "Learned potentials made this structure. NEP89 quenched the two films, and PET-MAD relaxed them, and then, with every mass set to 25 u, melted the middle of the stack at 5000 K, held it at 3200 K for 4.5 ps, cooled it to 1400 K in 9 ps and then to 100 K, and relaxed it. r²SCAN at 500 eV (PAW, Γ point, dipole correction) then relaxed it for up to 12 steps, towards 0.12 eV/Å. Atoms tagged 0 stayed where the potentials put them, and those tagged 2 moved as one body. The undoped stacks' and crystalline oxides' values were calculated beforehand in the DFT code, with the same PAW files. A threshold shift is the vacuum step of a blank, which is the same stack with a layer of HfO₂, less this stack's.", "check_against_measurements": "This method missed its check: for six elements, differences between mean shifts were 0.32 V off, where 0.25 was allowed and predicting no change gives 0.44. That supports a large change's direction, and not its size. The other quantities are unchecked. No measured shift was compared for Ba. No measured shift was compared for Th.", "limits": "There is no silicon channel, gate metal or fixed charge, and the layer was put at the interface by hand. The potentials have no explicit long-range electrostatics. PET-MAD's energies favour large dipoles more than r²SCAN's do, so it probably exaggerates differences between layers. The slab's free faces can set its gap. The melt's height is fixed by an assumed volume for each oxide, which the added thickness mostly repeats.", "note": "This is one small glass. Its step scatters from glass to glass by 0.6 to 1.2 V, depending on the layer, so only the mean of many is a prediction. A state's shares are as the DFT code divides it among the atoms, and another division would give other shares.", "zero_of_the_shifts": "The blank only adds HfO₂ to HfO₂, which should shift nothing, yet its vacuum step lies 0.26 ± 0.05 V from that of the stack with no layer, for an unknown cause. So the zero of these shifts is unsure by about that much, and those from the blank were mostly more negative than the measured ones.", "threshold_shift_of_all_cells_V": {"mean": -1.018, "standard_error": 0.074, "cells": 128, "mean_from_the_stack_with_no_layer": -0.753}, "r2SCAN": {"vacuum_step_hafnia_less_silica_eV": 0.24, "slab_gap_eV": 3.851, "highest_filled_state_shares": {"O": 0.94, "Si": 0.0, "Hf": 0.04, "Ba": 0.0, "Th": 0.01}, "lowest_empty_state_shares": {"O": 0.59, "Si": 0.14, "Hf": 0.02, "Ba": 0.11, "Th": 0.14}, "threshold_shift_V": -1.592, "largest_force_left_eV_per_angstrom": 0.114, "dopants": {"Ba": {"effective_coordination_number": 5.66, "oxygen_bond_angstrom": 2.786, "share_of_its_oxygens_on_Si": 0.74, "share_of_its_oxygens_on_Hf": 0.41}, "Th": {"effective_coordination_number": 5.81, "oxygen_bond_angstrom": 2.341, "share_of_its_oxygens_on_Si": 0.29, "share_of_its_oxygens_on_Hf": 0.75}}, "Si_O_Si_bridges": 41, "oxygens_on_one_Si": 14, "O_O_bonds": 0}, "structure_from_the_learned_potentials": {"cell_angstrom": [10.5, 10.5, 29.0], "elements": "O O O O Si O O Si O Si O Si O O O O O Si Si O O Si Si Si O Si O O O Si O O O Si Si O O O Si O Si O O Si O Si O O Si O O O O O Si O O O O O O Si O Si Si O O O Si O O Si O O Hf O O O O O Hf O Hf Hf O O O Hf Hf O Hf Hf O O Hf Hf O O O O O O O O O Hf O O Hf Hf O O O O O O O Hf O O O Hf Hf Hf O Hf Hf O O O Hf O O O Hf O O O Hf O Hf O Hf O Ba O O O O O Th O Ba O Ba Th O Th O O Th O Ba O", "tags": "11101010110011101010101001111111010100000111000000000001100111001111000111221212221211212222211111112212122121221211212111211122221221122111212211111111111111111111", "positions_angstrom": [[2.381, 6.173, 11.086], [7.644, 8.035, 9.659], [2.178, 2.502, 12.228], [5.884, 2.443, 5.387], [0.965, 1.828, 11.476], [0.564, 1.267, 5.302], [4.851, 1.96, 13.717], [8.22, 1.629, 8.187], [8.831, 5.852, 9.14], [3.873, 6.646, 11.626], [4.979, 0.571, 7.153], [3.121, 4.092, 7.57], [4.709, 0.457, 11.702], [0.37, 9.151, 9.744], [9.782, 6.067, 11.866], [8.508, 2.124, 5.148], [1.752, 8.091, 15.25], [9.2, 8.319, 5.764], [1.358, 8.225, 8.872], [8.0, 7.351, 5.158], [5.7, 1.177, 9.537], [5.835, 0.018, 8.406], [0.024, 9.633, 11.264], [1.862, 1.843, 8.664], [3.276, 1.653, 5.518], [4.265, 7.925, 8.933], [8.386, 1.996, 9.734], [3.029, 4.889, 8.993], [10.416, 8.534, 12.395], [1.704, 5.461, 9.81], [8.333, 4.216, 11.142], [0.985, 6.669, 9.052], [7.012, 6.582, 7.436], [9.464, 5.206, 10.524], [3.934, 6.487, 6.057], [2.86, 8.562, 9.392], [9.583, 1.3, 7.384], [5.411, 6.386, 5.363], [4.66, 1.943, 6.337], [0.157, 7.94, 5.115], [6.974, 6.236, 5.834], [9.35, 4.705, 17.337], [3.188, 1.563, 9.557], [8.574, 1.456, 11.251], [1.915, 0.639, 7.573], [9.534, 1.0, 5.781], [1.792, 3.168, 7.702], [2.84, 7.321, 5.198], [8.152, 7.243, 8.396], [7.395, 0.229, 7.999], [2.162, 9.77, 5.312], [4.149, 7.168, 7.499], [7.429, 4.682, 5.516], [3.195, 5.057, 6.282], [1.643, 8.293, 5.695], [6.228, 10.135, 13.688], [4.729, 7.015, 10.218], [9.048, 9.944, 5.513], [7.467, 2.858, 7.429], [7.222, 1.576, 12.134], [4.666, 3.04, 11.152], [5.834, 0.964, 12.901], [4.41, 3.12, 7.426], [1.981, 0.748, 5.927], [4.472, 1.581, 10.53], [0.751, 1.868, 9.834], [5.355, 9.075, 8.79], [1.126, 0.218, 11.796], [7.337, 3.072, 5.821], [9.196, 7.953, 7.367], [1.437, 8.235, 7.292], [1.44, 7.943, 16.85], [1.627, 4.207, 18.402], [0.574, 8.257, 20.165], [2.158, 0.486, 23.457], [0.406, 6.884, 23.881], [9.256, 2.383, 18.235], [2.162, 9.732, 21.873], [8.867, 10.128, 18.92], [5.659, 9.74, 21.869], [9.157, 0.487, 23.455], [5.659, 7.212, 22.07], [9.067, 8.118, 19.253], [5.658, 0.489, 23.453], [6.882, 4.917, 19.146], [9.888, 2.194, 11.983], [5.658, 1.962, 22.063], [9.405, 1.287, 19.881], [7.41, 8.326, 22.353], [7.409, 4.444, 23.826], [5.658, 5.739, 23.458], [0.41, 3.072, 22.355], [3.91, 4.443, 23.83], [7.35, 8.144, 20.267], [3.045, 4.767, 16.856], [6.025, 4.522, 15.696], [2.148, 4.892, 13.271], [3.904, 3.06, 20.251], [2.025, 9.161, 17.731], [1.45, 1.788, 17.368], [0.409, 4.442, 23.826], [9.159, 7.208, 22.06], [3.457, 0.589, 19.397], [7.412, 6.886, 23.88], [6.091, 1.314, 18.983], [7.409, 3.076, 22.352], [2.159, 7.205, 22.067], [7.857, 7.377, 17.816], [3.907, 8.324, 22.357], [8.848, 4.293, 19.371], [7.409, 9.694, 23.828], [0.407, 9.691, 23.824], [7.758, 2.78, 20.28], [2.159, 1.955, 22.065], [5.621, 9.148, 18.218], [3.837, 8.578, 20.227], [3.906, 6.885, 23.885], [5.56, 3.233, 18.967], [9.16, 1.958, 22.065], [9.545, 2.676, 15.115], [6.462, 3.17, 17.034], [0.165, 3.129, 16.71], [3.908, 3.075, 22.355], [3.754, 3.735, 13.048], [9.896, 6.036, 14.635], [2.066, 9.63, 19.654], [2.158, 5.735, 23.458], [5.658, 4.49, 21.871], [3.908, 1.635, 23.881], [3.91, 9.693, 23.83], [2.221, 2.332, 19.13], [7.408, 1.636, 23.878], [9.156, 9.735, 21.87], [0.233, 3.169, 20.244], [5.224, 10.221, 19.756], [9.16, 4.485, 21.869], [0.408, 1.633, 23.884], [4.131, 4.289, 14.99], [8.978, 6.398, 16.449], [3.787, 5.848, 19.542], [9.158, 5.738, 23.452], [7.365, 5.995, 15.385], [0.41, 8.321, 22.352], [2.161, 4.484, 21.874], [6.203, 4.555, 9.814], [1.446, 4.306, 15.789], [4.947, 5.759, 17.001], [0.45, 4.501, 10.154], [10.314, 7.861, 17.14], [2.115, 6.584, 17.466], [1.677, 5.893, 19.852], [4.722, 5.413, 12.208], [7.568, 8.201, 12.15], [9.785, 6.088, 19.561], [3.202, 10.026, 13.92], [5.644, 6.936, 18.894], [0.857, 0.736, 19.852], [8.907, 4.127, 13.579], [9.043, 10.385, 11.188], [6.905, 3.808, 13.987], [1.13, 6.738, 13.395], [3.882, 3.175, 17.776], [7.365, 0.753, 16.815], [3.48, 7.807, 12.648]]}, "structure_after_r2SCAN": {"cell_angstrom": [10.5, 10.5, 29.0], "elements": "O O O O Si O O Si O Si O Si O O O O O Si Si O O Si Si Si O Si O O O Si O O O Si Si O O O Si O Si O O Si O Si O O Si O O O O O Si O O O O O O Si O Si Si O O O Si O O Si O O Hf O O O O O Hf O Hf Hf O O O Hf Hf O Hf Hf O O Hf Hf O O O O O O O O O Hf O O Hf Hf O O O O O O O Hf O O O Hf Hf Hf O Hf Hf O O O Hf O O O Hf O O O Hf O Hf O Hf O Ba O O O O O Th O Ba O Ba Th O Th O O Th O Ba O", "tags": "11101010110011101010101001111111010100000111000000000001100111001111000111221212221211212222211111112212122121221211212111211122221221122111212211111111111111111111", "positions_angstrom": [[2.364, 6.277, 11.012], [7.635, 7.971, 9.686], [2.25, 2.23, 12.261], [5.884, 2.443, 5.387], [0.957, 1.735, 11.489], [0.564, 1.267, 5.302], [4.845, 1.899, 13.712], [8.22, 1.629, 8.187], [8.884, 5.84, 9.005], [3.859, 6.679, 11.594], [4.979, 0.571, 7.153], [3.121, 4.092, 7.57], [4.754, 0.431, 11.669], [0.306, 9.121, 9.696], [9.823, 5.98, 11.731], [8.508, 2.124, 5.148], [1.521, 8.366, 14.926], [9.2, 8.319, 5.764], [1.342, 8.222, 8.868], [8.0, 7.351, 5.158], [5.712, 1.184, 9.519], [5.835, 0.018, 8.406], [-0.07, 9.55, 11.232], [1.862, 1.843, 8.664], [3.276, 1.653, 5.518], [4.248, 7.952, 8.924], [8.416, 1.976, 9.723], [3.052, 4.888, 8.989], [10.321, 8.417, 12.312], [1.71, 5.471, 9.787], [8.28, 4.242, 10.957], [0.995, 6.656, 8.994], [7.012, 6.582, 7.436], [9.487, 5.175, 10.376], [3.934, 6.487, 6.057], [2.844, 8.603, 9.366], [9.583, 1.3, 7.384], [5.411, 6.386, 5.363], [4.66, 1.943, 6.337], [0.157, 7.94, 5.115], [6.974, 6.236, 5.834], [9.11, 5.216, 16.946], [3.209, 1.549, 9.52], [8.581, 1.449, 11.25], [1.915, 0.639, 7.573], [9.534, 1.0, 5.781], [1.792, 3.168, 7.702], [2.84, 7.321, 5.198], [8.152, 7.243, 8.396], [7.395, 0.229, 7.999], [2.162, 9.77, 5.312], [4.149, 7.168, 7.499], [7.429, 4.682, 5.516], [3.195, 5.057, 6.282], [1.643, 8.293, 5.695], [6.402, 10.192, 13.646], [4.72, 7.055, 10.197], [9.048, 9.944, 5.513], [7.467, 2.858, 7.429], [7.22, 1.667, 12.104], [4.664, 3.024, 11.108], [5.863, 0.966, 12.864], [4.41, 3.12, 7.426], [1.981, 0.748, 5.927], [4.478, 1.561, 10.512], [0.774, 1.834, 9.842], [5.362, 9.071, 8.752], [1.046, 0.114, 11.76], [7.337, 3.072, 5.821], [9.196, 7.953, 7.367], [1.437, 8.235, 7.292], [1.118, 8.421, 16.493], [1.375, 4.642, 18.016], [0.281, 8.782, 19.715], [1.866, 0.993, 23.009], [0.113, 7.392, 23.433], [9.098, 2.882, 17.786], [1.869, 10.24, 21.425], [8.678, 10.621, 18.437], [5.366, 10.247, 21.421], [8.865, 0.994, 23.007], [5.366, 7.72, 21.622], [8.782, 8.627, 18.803], [5.366, 0.997, 23.006], [6.639, 5.46, 18.808], [9.899, 2.18, 11.952], [5.366, 2.47, 21.616], [9.204, 1.791, 19.417], [7.117, 8.834, 21.905], [7.116, 4.952, 23.378], [5.366, 6.246, 23.01], [0.117, 3.579, 21.907], [3.617, 4.951, 23.382], [7.036, 8.736, 19.799], [2.948, 5.32, 16.674], [5.809, 4.952, 15.369], [2.063, 4.688, 12.892], [3.685, 3.491, 19.844], [1.665, 9.729, 17.256], [1.34, 2.339, 16.836], [0.116, 4.949, 23.378], [8.866, 7.715, 21.612], [3.254, 1.007, 18.908], [7.119, 7.394, 23.432], [5.882, 1.723, 18.56], [7.117, 3.584, 21.904], [1.866, 7.712, 21.619], [7.553, 7.798, 17.399], [3.615, 8.832, 21.909], [8.621, 4.791, 18.966], [7.116, 10.202, 23.38], [0.114, 10.199, 23.376], [7.443, 3.274, 19.802], [1.866, 2.462, 21.617], [5.308, 9.559, 17.718], [3.539, 8.984, 19.764], [3.614, 7.392, 23.437], [5.439, 3.676, 18.69], [8.867, 2.466, 21.618], [9.441, 3.102, 14.824], [6.329, 3.725, 16.78], [0.071, 3.727, 16.337], [3.615, 3.583, 21.907], [3.749, 3.709, 12.962], [9.658, 6.303, 14.318], [1.803, 10.114, 19.202], [1.866, 6.243, 23.01], [5.365, 4.998, 21.423], [3.615, 2.142, 23.433], [3.617, 10.201, 23.382], [2.127, 2.772, 18.634], [7.115, 2.144, 23.431], [8.864, 10.243, 21.422], [-0.14, 3.7, 19.836], [5.021, 10.631, 19.269], [8.867, 4.992, 21.421], [0.116, 2.141, 23.436], [3.932, 4.524, 14.818], [8.693, 6.854, 16.027], [3.514, 6.114, 18.802], [8.866, 6.245, 23.004], [7.177, 6.357, 14.785], [0.117, 8.829, 21.904], [1.868, 4.991, 21.426], [6.108, 4.605, 9.741], [1.31, 5.1, 15.451], [4.75, 6.368, 16.478], [0.472, 4.463, 10.027], [9.98, 8.348, 16.696], [1.776, 7.139, 17.245], [1.397, 6.382, 19.441], [4.694, 5.406, 12.093], [7.567, 8.192, 12.291], [9.566, 6.593, 19.126], [3.035, 10.207, 13.805], [5.387, 7.396, 18.47], [0.66, 1.271, 19.349], [8.577, 4.413, 13.336], [8.978, 10.36, 11.184], [6.542, 3.978, 13.762], [1.154, 6.607, 13.378], [3.731, 3.626, 17.421], [7.213, 1.304, 16.332], [3.469, 7.782, 12.671]]}, "run_times": ["melt and quench of 2 cells with the learned potential PET-MAD, 64 runs (164 atoms): 2,105 to 6,146 s each on 4 vCPUs (AMD EPYC, Intel Xeon).", "r²SCAN relaxation, 128 runs (164 atoms): 163 to 2,644 s each on 16 vCPUs (AMD EPYC, Intel Xeon).", "HSE06 single point, 4 runs (164 atoms): 470 to 730 s each on 16 vCPUs (AMD EPYC, Intel Xeon)."]}